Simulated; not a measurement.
{"formula": "CaEuI4", "space_group": "P2/m", "property": "one free layer's structure and bands, and the energy to peel it off the crystal", "method": {"name": "r²SCAN+rVV10, with HSE06 for the gap that is marked so", "program": "our DFT code", "known_error": "Layers with moments or a Hubbard U are all but untested against measurement, and in our tests of r²SCAN+rVV10 on others its exfoliation energies lay within the wide scatter of measurements for three crystals and 35% under the one measurement for a fourth, the gaps of 11 monolayers were on average a fifth narrower than tunnelling spectra give on a substrate (which itself narrows them), and the ionisation energies of three dichalcogenides were within 0.15 eV of the usual values on a substrate, so that with the narrow gaps their affinities came out 0.4 to 0.6 eV too large, while wide-gap BN's ionisation energy was 1.5 eV too small. Those tests were all without HSE06."}, "notes": ["The layer's other figures leave out spin–orbit coupling.", "The free layer keeps the order of spins that it has within the crystal, and no other was tried.", "The shortest contact between the crystal's layers is I–I.", "The layer was relaxed with about 14 Å of vacuum between its images, keeping its symmetry, and wasn't tested for distortions or unstable vibrations. Its cell is converged to about 0.3% by its stress, with any steps made between relaxations in fixed cells.", "The space group and the ground state are the bulk crystal's, as are the sizes of the errors in the later notes, though their warnings about the method hold for the layer too.", "The remaining notes are on the crystal's structure and ground state.", "r²SCAN can make the volume of a compound of divalent Eu 5% too small.", "r²SCAN puts europium's filled 4f states too high, so the real gap may be much wider than r²SCAN's.", "With spin–orbit coupling a gap in r²SCAN+rVV10 is usually too narrow, so it needn't be nearer the real one than the gap without.", "r²SCAN+rVV10 can choose the wrong magnetic order, or give one to a crystal that really has none."], "caution": "Some of these results are doubtful; see the notes after them.", "values": {"exfoliation_energy_meV_per_Å2": 10.1, "exfoliation_energy_meV_per_atom": 61, "layer_band_gap_eV": 1.25, "layer_gap_is_direct": true, "layer_valence_top_at": "Γ", "layer_conduction_bottom_at": "Γ", "layer_band_gap_hse06_eV": 3.29, "layer_band_gap_with_spin_orbit_eV": 1.0, "layer_ionisation_energy_eV": 4.23, "layer_electron_affinity_eV": 2.98, "layer_magnetic_order": "ferromagnetic", "layer_net_moment_μB_per_formula_unit": 7.0, "layer_thickness_between_outermost_nuclei_Å": 3.63, "layer_strain_when_freed_percent": 0.0, "layer_spacing_in_the_crystal_Å": 7.01, "shortest_contact_between_layers_Å": 4.22}, "structure": {"free_layer": {"layer_group_in_its_standard_setting": "p2/m11", "cell": {"a": 4.557, "b": 7.918, "gamma": 90.0}, "columns": ["element", "x", "y", "height_Å", "moment_within_its_sphere_μB"], "atoms": [["Ca", 0.0, 0.0, 0.0, 0.0], ["Eu", 0.5, 0.5, 0.0, 6.93], ["I", 0.0, 0.3236, -1.814, -0.02], ["I", 0.5, 0.8419, -1.775, -0.01], ["I", 0.5, 0.1581, 1.775, -0.01], ["I", 0.0, 0.6764, 1.814, -0.02]], "relaxed_in": "r²SCAN+rVV10"}, "bulk_crystal": {"cell": {"a": 7.918, "b": 4.557, "c": 7.48, "beta": 110.5}, "sites": [["Ca", "1a", 0, 0, 0], ["Eu", "1e", 0.5, 0.5, 0], ["I", "2m", 0.2385, 0, 0.7426], ["I", "2n", 0.2421, 0.5, 0.2535]], "relaxed_in": "r²SCAN+rVV10", "starting_structure": "a calculated one from the Alexandria database"}}, "ground_state": {"method": "r²SCAN+rVV10", "program": "our DFT code", "energy_above_hull_meV_per_atom": 10, "magnetic_order": "ferromagnetic", "kind_of_order_is_decided_in_this_method": false}, "notes_on_the_results": {"notes": ["Where the edges lie is less sure than the gap, since other valleys may come close.", "In HSE06, by our DFT code, at the same positions and without spin–orbit coupling, the layer's gap is 3.29 eV. With divalent europium this gap depends on the code: VASP's is usually about 0.3 eV narrower than our DFT code's. The crystal's gap in HSE06 is 3.07 eV.", "In our DFT code's r²SCAN+rVV10, the layer's gap is 1.00 eV with spin–orbit coupling and 1.25 eV without. The run with the coupling was started with the spins along the layer's normal.", "The remaining notes are on the crystal's structure and ground state.", "The magnetic order is undecided, since the lowest states are too close to rank with confidence.", "The gap depends on the order: in r²SCAN+rVV10 and on the same k-points, another state, with opposed spins and no net moment, has a gap that is 0.10 eV wider."]}, "run_times": {"this_property": ["Our DFT code, r²SCAN+rVV10 single point, 9 runs (6 atoms, spin-polarised): from 15 s to 35 s (both of those: 60 k-points) on 4 vCPUs, summing to 3.4 min.", "Our DFT code, r²SCAN+rVV10 relaxation in a fixed cell, 3 runs (6 atoms, 15 k-points, spin-polarised, cell with vacuum, 4 steps): 9 to 22 s each on 16 vCPUs (AMD EPYC), summing to 46 s.", "Our DFT code, r²SCAN+rVV10 single point with band energies, 4 runs (6 atoms, 15 k-points, spin-polarised, cell with vacuum): from 20 s (bands at 44 k-points) to 25 s (bands at 59 k-points) on 16 vCPUs (AMD EPYC), summing to 87 s.", "Our DFT code, r²SCAN+rVV10 single point with band energies (6 atoms, 15 k-points, bands at 12 k-points, spin-polarised, cell with vacuum): 38 s on 4 vCPUs (Intel Xeon).", "Our DFT code, HSE06 single point with band energies (6 atoms, 18 k-points, bands at 9 k-points, spin-polarised): 32 s on 32 vCPUs (AMD EPYC).", "Our DFT code, HSE06 single point with band energies (6 atoms, 45 k-points, bands at 5 k-points, spin-polarised): 30 s on 16 vCPUs (AMD EPYC).", "Our DFT code, r²SCAN+rVV10+SOC single point with band energies, 2 runs (6 atoms, 15 k-points, cell with vacuum): 23 s (bands at 12 k-points) and 27 s (with a search for the band edges over many further k-points) on 16 vCPUs.", "Together these used 90 vCPU-minutes."]}}